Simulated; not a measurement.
{"formula": "La(OH)2I", "space_group": "P2_1/m", "property": "spin–orbit splittings at the band edges", "method": {"name": "r²SCAN with spin–orbit coupling", "program": "dft", "known_error": "In our tests on 11 semiconductors with no atom heavier than tellurium, r²SCAN's split-off energies were typically 5% under the measured ones (in Carrier and Wei, arXiv:cond-mat/0403409), while its gaps are usually too narrow, and its spin splittings have had only one test against measurement (Sakano et al., arXiv:1205.3005)."}, "notes": ["The bands, and so the gap, were made self-consistent with spin–orbit coupling, with no atom moved.", "The crystal has an inversion, which with time reversal keeps every level twofold, so no band's spins are split.", "The remaining notes are on the crystal's structure and ground state.", "The gap in r²SCAN is typically 20 to 30% too narrow, by our tests.", "With spin–orbit coupling a gap in r²SCAN is usually too narrow, so it needn't be nearer the real one than the gap without."], "values": {"r²SCAN_gap_without_the_coupling_eV": 3.38, "r²SCAN_gap_with_the_coupling_eV": 3.07, "valence_top_at": "Γ", "conduction_bottom_at": "Γ", "valence_spin_splitting_meV": 0, "valence_spin_splitting_coefficient_α_eV_Å": 0, "conduction_spin_splitting_meV": 0, "conduction_spin_splitting_coefficient_α_eV_Å": 0}, "structure": {"cell": {"a": 6.574, "b": 4.114, "c": 7.638, "beta": 113.27}, "sites": [["La", "2e", 0.1961, 0.25, 0.3904], ["O", "2e", 0.0637, 0.25, 0.6492], ["O", "2e", 0.6036, 0.25, 0.4341], ["H", "2e", 0.1772, 0.25, 0.7774], ["H", "2e", 0.5992, 0.25, 0.3059], ["I", "2e", 0.7233, 0.25, 0.936]], "relaxed_in": "r²SCAN", "starting_structure": "a calculated one, made by putting other elements into a structure from the Materials Project or the Crystallography Open Database and relaxing it with the learned potential PET-OMat"}, "ground_state": {"method": "r²SCAN", "program": "dft", "energy_above_hull_meV_per_atom": 0, "magnetic_order": "none"}, "notes_on_the_results": {"notes": ["Without the coupling, neither edge is a threefold level that lies clear of the other bands, so no split-off energy is given."]}, "run_times": {"this_property": ["r²SCAN+SOC single point with band energies (12 atoms, 48 k-points, with a search for the band edges over many further k-points): 13 s on 16 vCPUs (Intel Xeon)."]}}